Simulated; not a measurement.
{"material": "amorphous La₄₆Hf₃₇Zr₁₇ oxide", "family": "amorphous high-κ oxides", "design": {"base": "La", "second": "Hf", "second_percent": 37, "third": "Zr", "third_percent": 17, "fourth": null, "fourth_percent": 0, "nitrogen": 0}, "nominal_atomic_percent": {"Hf": 13.36, "La": 16.61, "O": 63.9, "Zr": 6.14}, "method": "One cell of this glass, which learned potentials quenched from the melt and DFT then relaxed. One cell's values scatter about the glass's. Springs kept the hot anions from pairing. So fast a quench leaves more disorder than a real glass has, and the composition may really crystallise or unmix. VASP then calculated the cells in r²SCAN+rVV10 at one k-point, without spin. A cell counts as relaxed if no force is over 0.15 eV/Å. A learned potential proposes how the ions follow a strain or a field, and directions in which it slides are pinned. That can leave one cell's modulus a fifth too high. The moduli are Voigt's averages, an upper bound. Neighbours are counted within 1.32 times the cation's usual distance to its three nearest anions, and their means are over the cations. The mean bond length averages each kind of bond's median. The formation energy is from the elements' crystals and molecules, whose runs had their own cutoff and k-meshes, with no correction. The electrons' responses are plain r²SCAN's. The spectrum is of independent electrons on a finer mesh, with the empty bands raised by HSE06's shift. Tauc's line is fitted where α is 30,000 to 200,000 per cm, and no gap is given where it ends well below the cells' lowest transitions. The index is at 633 nm, from ε∞ in a finite field, with that spectrum's dispersion.", "check_against_measurements": {"summary": "Against measurements on dense films and bulk glasses of oxides and oxynitrides, this method's mean error, and its root-mean-square error in a change, were: density 1% low and 5% (45 cases); Young's modulus 18% low and 21% (29 cases); index 1% high and 3% (34 cases); dielectric constant κ 3% low and 37% (76 cases); Tauc gap 13% low and 23% (31 cases, and 1 with no value). Over amorphous materials of all sorts, they were 1% high and 2% for 50 bond lengths, and 1% high and 13% for 53 coordination numbers. No formation energy or thermal conductivity was compared.", "properties": {"density": {"bar": "met", "least_change_taken_as_resolved": "12%"}, "Young's modulus": {"bar": "missed, with an error in a change of 21% (23% among films), against a bar of 11% and 64% for predicting no change", "least_change_taken_as_resolved": "26%"}, "refractive index": {"bar": "missed, with an error in a change of 4.1% among films, against a bar of 3.5% and 19% for predicting no change", "least_change_taken_as_resolved": "7%"}, "dielectric constant κ": {"bar": "missed, with an error in a change of 37% (45% among films), against a bar of 15% and 90% for predicting no change", "least_change_taken_as_resolved": "57%"}, "Tauc gap": {"bar": "missed, with an error in a change of 23%, against a bar of 9% and 39% for predicting no change", "least_change_taken_as_resolved": "26%"}, "mean bond length": {"bar": "missed, with an error in a change of 2.7% among films, against a bar of 2% and 22% for predicting no change", "least_change_taken_as_resolved": "4%"}, "mean coordination number": {"bar": "missed, with an error in a change of 13% (15% among films), against a bar of 10% and 69% for predicting no change", "least_change_taken_as_resolved": "17%"}}}, "known_limit": "In the comparison with measurements, five of nine films with much La or Zr had a calculated κ of 1.6 to 1.8 times the measured one, though two of LaLuO₃ had a third too little. So a rise in κ that comes from adding either may not be real.", "atoms_in_the_cell": {"Hf": 13, "La": 16, "O": 62, "Zr": 6}, "density_g_per_cm3": 7.381, "youngs_modulus_gpa": 112.999, "mean_coordination": 6.8, "mean_bond_length_angstrom": 2.315, "formation_energy_ev_per_atom": -3.772, "static_dielectric_constant": 25.66, "refractive_index": 2.099, "tauc_gap_ev": 5.3, "bulk_modulus_gpa": 107.629, "shear_modulus_gpa": 42.641, "electronic_dielectric_constant": 4.273, "hse06_gap_between_levels_at_gamma_ev": 5.162, "failures": [], "structure_from_the_learned_potential": {"cubic_cell_side_angstrom": 11.136, "positions_angstrom": {"Hf": [[7.431, 10.962, 4.588], [2.04, 8.522, 4.1], [7.069, 2.953, 3.504], [9.551, 3.165, 10.45], [10.232, 9.426, 4.702], [7.308, 4.536, 6.631], [3.101, 6.042, 1.042], [7.877, 7.664, 3.868], [4.29, 2.876, 1.876], [2.503, 4.97, 7.636], [10.426, 2.91, 5.187], [1.014, 2.352, 8.47], [6.237, 5.817, 1.829]], "La": [[2.161, 4.819, 4.044], [9.887, 0.992, 2.376], [2.422, 0.801, 4.264], [7.733, 1.402, 8.059], [5.159, 6.756, 5.651], [4.916, 9.301, 2.093], [8.627, 8.987, 0.568], [1.335, 9.081, 0.896], [3.634, 0.371, 9.884], [1.557, 9.085, 7.42], [4.738, 7.875, 9.628], [10.483, 6.231, 6.168], [9.963, 5.581, 2.193], [0.14, 6.45, 9.964], [5.205, 3.847, 9.515], [8.139, 8.642, 7.677]], "O": [[2.901, 10.033, 2.891], [1.105, 0.356, 8.137], [7.73, 6.331, 5.693], [6.097, 4.211, 5.047], [0.454, 3.897, 9.866], [8.108, 9.038, 5.342], [8.944, 3.44, 6.534], [0.369, 1.684, 4.1], [2.638, 7.299, 2.554], [6.353, 5.306, 11.006], [9.066, 2.789, 3.716], [8.49, 9.545, 3.016], [3.537, 8.639, 5.566], [5.888, 7.226, 3.462], [10.971, 4.6, 4.367], [7.97, 3.663, 9.275], [7.659, 4.882, 2.921], [10.58, 7.547, 0.741], [3.856, 5.748, 8.812], [0.662, 3.57, 6.875], [0.494, 9.166, 9.56], [4.092, 0.696, 6.193], [2.935, 3.084, 8.432], [1.317, 6.889, 4.999], [7.434, 0.95, 2.73], [4.952, 2.19, 3.63], [7.308, 7.823, 9.906], [10.415, 8.566, 6.564], [4.848, 7.164, 0.862], [0.314, 9.205, 3.081], [7.873, 7.147, 1.777], [5.647, 10.031, 4.426], [4.537, 1.163, 0.86], [8.937, 10.443, 9.087], [3.625, 9.634, 11.1], [2.31, 7.124, 10.751], [9.481, 0.151, 4.884], [1.484, 1.488, 10.494], [1.192, 6.462, 7.819], [6.845, 10.742, 6.847], [6.007, 1.385, 9.756], [4.378, 4.935, 2.485], [9.8, 7.227, 4.036], [2.962, 2.942, 5.171], [10.606, 10.657, 0.525], [3.453, 5.329, 6.001], [1.121, 10.004, 5.317], [5.939, 3.06, 7.398], [3.388, 3.987, 0.216], [2.327, 2.481, 2.276], [6.521, 5.608, 8.137], [10.605, 2.991, 1.15], [6.903, 1.701, 5.247], [9.36, 6.493, 8.418], [6.596, 10.25, 0.67], [1.277, 5.098, 1.52], [9.363, 5.157, 10.989], [8.575, 1.585, 0.128], [5.767, 8.248, 7.307], [6.321, 3.077, 1.497], [3.796, 9.784, 8.253], [10.15, 1.842, 8.964]], "Zr": [[6.65, 1.092, 0.599], [10.747, 10.985, 9.674], [4.846, 2.518, 5.708], [7.855, 5.854, 9.7], [4.946, 9.992, 6.467], [1.411, 3.177, 0.585]]}}, "structure_relaxed_by_dft": {"cubic_cell_side_angstrom": 11.102, "positions_angstrom": {"Hf": [[7.396, 10.96, 4.595], [2.027, 8.457, 4.086], [7.054, 2.979, 3.567], [9.52, 3.175, 10.371], [10.181, 9.413, 4.694], [7.321, 4.516, 6.701], [3.092, 6.021, 1.01], [7.858, 7.581, 3.887], [4.277, 2.886, 1.882], [2.492, 4.912, 7.588], [10.421, 2.846, 5.122], [1.007, 2.33, 8.418], [6.21, 5.777, 1.844]], "La": [[2.183, 4.772, 3.988], [9.823, 0.966, 2.347], [2.432, 0.754, 4.243], [7.684, 1.375, 8.025], [5.15, 6.705, 5.701], [4.922, 9.256, 2.094], [8.618, 8.964, 0.583], [1.345, 9.056, 0.895], [3.648, 0.387, 9.832], [1.539, 9.028, 7.397], [4.711, 7.866, 9.596], [10.453, 6.144, 6.148], [9.944, 5.535, 2.188], [0.148, 6.432, 9.924], [5.177, 3.851, 9.482], [8.11, 8.604, 7.636]], "O": [[2.888, 9.956, 2.866], [1.069, 0.337, 8.071], [7.715, 6.346, 5.728], [6.136, 4.233, 5.082], [0.451, 3.88, 9.805], [8.063, 9.007, 5.301], [9.003, 3.52, 6.459], [0.336, 1.57, 4.006], [2.59, 7.269, 2.507], [6.323, 5.276, 10.98], [9.056, 2.799, 3.673], [8.524, 9.552, 3.021], [3.532, 8.616, 5.545], [5.849, 7.188, 3.501], [10.984, 4.538, 4.3], [7.971, 3.707, 9.128], [7.654, 4.933, 2.996], [10.556, 7.516, 0.74], [3.812, 5.743, 8.771], [0.683, 3.589, 6.849], [0.454, 9.107, 9.515], [4.111, 0.772, 6.194], [2.941, 3.055, 8.404], [1.447, 6.773, 5.026], [7.371, 0.98, 2.744], [4.897, 2.301, 3.688], [7.291, 7.828, 9.887], [10.37, 8.502, 6.524], [4.847, 7.13, 0.868], [0.314, 9.14, 3.086], [7.812, 7.14, 1.785], [5.601, 10.05, 4.392], [4.533, 1.156, 0.908], [8.891, 10.413, 9.041], [3.636, 9.61, 11.056], [2.32, 7.123, 10.688], [9.428, 0.185, 4.968], [1.489, 1.464, 10.422], [1.2, 6.436, 7.769], [6.825, 10.699, 6.807], [5.955, 1.404, 9.735], [4.331, 4.942, 2.481], [9.794, 7.178, 4.031], [2.772, 2.851, 5.132], [10.583, 10.638, 0.515], [3.655, 4.992, 6.024], [1.117, 9.948, 5.298], [5.928, 3.078, 7.393], [3.395, 3.97, 0.209], [2.313, 2.491, 2.269], [6.464, 5.652, 8.135], [10.563, 2.961, 1.105], [6.893, 1.736, 5.272], [9.32, 6.453, 8.385], [6.607, 10.24, 0.692], [1.26, 5.08, 1.455], [9.31, 5.136, 10.959], [8.509, 1.622, 0.08], [5.734, 8.253, 7.293], [6.301, 3.139, 1.551], [3.757, 9.773, 8.216], [10.111, 1.832, 8.899]], "Zr": [[6.617, 1.111, 0.631], [10.705, 10.941, 9.618], [4.71, 2.678, 5.729], [7.814, 5.87, 9.688], [4.911, 9.997, 6.426], [1.4, 3.151, 0.571]]}}, "run_times": ["melt and quench on the learned potential PET-MAD-S 1.6 (with VASP's single points, to correct its pressure), 6 runs (97 atoms): 4,386 to 8,925 s each on 4 vCPUs (AMD EPYC, Intel Xeon).", "r²SCAN+rVV10 relaxation in VASP, 6 runs (97 atoms): 465 to 2,498 s each on 16 vCPUs (AMD EPYC, Intel Xeon).", "r²SCAN response to a field in VASP, 4 runs (97 atoms): 2,237 to 3,232 s each on 16 vCPUs (AMD EPYC).", "r²SCAN+rVV10 force constants in VASP, 4 runs (97 atoms): 808 to 2,597 s each on 16 vCPUs (AMD EPYC).", "r²SCAN+rVV10 elastic constants in VASP, 6 runs (97 atoms): 1,424 to 5,225 s each on 16 vCPUs (AMD EPYC, Intel Xeon).", "HSE06 levels in VASP, 4 runs (97 atoms): 305 to 517 s each on 16 vCPUs (AMD EPYC).", "r²SCAN optical spectrum in VASP, 4 runs (97 atoms): 1,058 to 1,561 s each on 16 vCPUs (AMD EPYC)."]}